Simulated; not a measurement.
{"material": "amorphous Ta₄₁Hf₃₃Ge₂₆ oxide", "nominal_atomic_percent": {"Ge": 8.11, "Hf": 10.3, "O": 68.8, "Ta": 12.79}, "how_its_cells_were_made": "The learned potential PET-MAD-S 1.6 cooled 6 melts of about 99 atoms (starting temperature 4300 to 4500 K) at 94 to 98 K/ps, with its pressure corrected to DFT's, to 45% of their starting temperature, and then to 300 K in a few ps. VASP, in r²SCAN+rVV10 without spin, then relaxed each glass's atoms and volume at 0 K. Springs kept the hot anions from pairing. So fast a quench leaves more disorder than a real glass has, and the composition may really crystallise or unmix.", "cell": "Number 4 of 6. One cell's values scatter about the glass's.", "atoms_in_the_cell": {"Ge": 8, "Hf": 11, "O": 68, "Ta": 12}, "structure": {"method": "A learned potential's quench, last relaxed in r²SCAN+rVV10 by our DFT code.", "cubic_cell_side_angstrom": 11.082, "positions_angstrom": {"Ge": [[8.01, 10.61, 9.8], [7.13, 6.03, 8.59], [2.48, 9.43, 8.4], [8.9, 4.71, 6.32], [10.64, 7.39, 5.69], [4.31, 7.77, 3.81], [6.79, 1.74, 0.8], [1.86, 0.54, 6.54]], "Hf": [[2.43, 10.07, 3.32], [8.18, 5.62, 3.55], [5.63, 0.25, 3.74], [5.4, 8.32, 9.09], [9.81, 1.3, 7.5], [3.72, 3.4, 10.5], [6.69, 2.57, 9.08], [7.24, 5.22, 0.45], [10.01, 4.39, 9.37], [1.76, 6.02, 8.48], [10.49, 6.4, 0.61]], "O": [[3.52, 0.84, 2.89], [4.75, 6.79, 5.2], [9.13, 0.99, 5.61], [0.11, 1.09, 9.05], [2.69, 4.81, 9.72], [9.37, 6.11, 5.36], [2.14, 10.98, 5.01], [8.8, 5.48, 7.89], [6.47, 1.71, 7.31], [0.26, 5.93, 9.91], [6.35, 0.48, 1.85], [1.28, 10.18, 7.39], [4.68, 1.05, 5.26], [0.25, 5.18, 2.01], [0.38, 4.34, 7.89], [2.34, 2.82, 4.98], [3.12, 1.27, 7.48], [9.62, 8.82, 5.82], [7.72, 4.12, 5.14], [9.46, 1.5, 2.8], [4.59, 9.49, 3.75], [0.65, 7.02, 6.92], [9.44, 3.88, 3.22], [7.66, 1.21, 10.35], [6.47, 9.86, 9.7], [8.82, 10.87, 8.29], [5.13, 4.81, 0.44], [8.95, 10.18, 0.07], [6.97, 1.81, 4.0], [10.21, 8.2, 1.29], [4.71, 3.35, 3.37], [2.59, 10.41, 9.88], [3.22, 3.63, 1.47], [2.54, 4.89, 6.77], [2.53, 7.95, 3.77], [6.87, 10.24, 4.88], [8.73, 6.0, 1.72], [6.52, 5.1, 2.61], [8.97, 9.9, 2.96], [0.6, 1.77, 6.55], [6.49, 6.7, 10.16], [4.1, 9.29, 7.85], [6.18, 5.14, 7.36], [2.93, 5.29, 3.34], [3.04, 9.73, 1.43], [7.61, 7.54, 3.95], [8.89, 2.8, 8.39], [1.79, 8.02, 9.24], [0.05, 7.43, 4.0], [6.82, 7.61, 7.84], [1.6, 7.2, 1.27], [0.58, 10.22, 2.76], [5.46, 2.21, 10.81], [0.77, 5.04, 4.7], [7.66, 3.24, 1.03], [8.97, 5.78, 10.44], [3.9, 6.6, 8.06], [2.34, 1.95, 10.69], [4.66, 3.77, 5.93], [4.06, 8.06, 10.62], [1.07, 2.64, 2.61], [0.66, 9.81, 0.08], [4.71, 3.06, 8.64], [10.04, 3.42, 5.94], [4.73, 6.91, 2.37], [10.36, 3.52, 0.07], [10.93, 0.99, 0.84], [7.18, 4.39, 9.6]], "Ta": [[4.71, 2.12, 6.78], [2.97, 2.6, 3.17], [1.06, 3.82, 6.05], [8.3, 9.17, 4.49], [4.48, 5.57, 6.63], [1.11, 0.6, 10.48], [2.4, 8.6, 0.15], [10.49, 2.86, 1.85], [4.6, 4.95, 2.26], [8.65, 2.3, 4.36], [10.27, 10.05, 1.48], [1.34, 6.28, 3.14]]}}, "density": {"method": "The volume that VASP's r²SCAN+rVV10 gave after the learned potential's quench.", "known_error": "It was 4% from the measured density (root mean square) in 45 oxide glasses and dense films.", "g_per_cm3": 7.08}, "thermal_conductivity": {"method": "Calculated by the harmonic theory of Allen and Feldman, in r²SCAN+rVV10 without spin, by our plane-wave PAW DFT code. That relaxed the cell's atoms again at its volume, to 0.003 eV/Å, and found its force constants by perturbation theory, at 500 eV and Γ. They were interpolated to 4×4×4 wavevectors, with the long-ranged forces of the Born charges. A mode's diffusivity sums its couplings to the others by the heat flux, and we gave that sum's delta function a Gaussian's standard deviation of 1.1 meV, which is four spacings of the lower half of the modes. The modes have Bose–Einstein statistics, and the structure is frozen at every temperature. Anharmonicity, the long free paths of sound waves, any electrons' heat and a film's interfaces are left out.", "known_error": "It usually reads low, and it failed its check on films. For about 55 bulk oxide glasses at room temperature, it gave a median 0.8 of the measured value, and 0.65 to 1.1 for eight in ten. About a quarter of those were measured as diffusivities, which we multiplied by our own heat capacities. For 19 oxide and nitride films the median was 0.8 too, but that range was 0.5 to 1.6, and it predicted the changes between one laboratory's films no better than assuming none. In–Zn and In–Ga–Zn oxides read 0.45 to 0.75, and no oxide of Hf or Zr could be checked. Other temperatures are nearly unchecked, and the cold values can be much lower still, as Si₃N₄'s was at 100 K.", "at_300_k_w_per_m_k": 0.669, "along_x_y_and_z_at_300_k_w_per_m_k": [0.69, 0.604, 0.714], "by_temperature_w_per_m_k": {"100 K": 0.361, "150 K": 0.478, "200 K": 0.561, "250 K": 0.623, "300 K": 0.669, "400 K": 0.731, "500 K": 0.768, "600 K": 0.791}}, "dielectric_response": {"method": "Perturbation theory in r²SCAN+rVV10 by our DFT code, on a shifted 2×2×2 mesh, with the ions' part from the harmonic modes at Γ. One soft mode can dominate that part in a cell.", "known_error": "These weren't themselves checked against measurements. In 356 oxide cells both constants were a median 2% above those of a method in VASP, whose static constant erred by about 25% against measured oxides. That one was 1.6 to 1.8 times too high for five of nine films with much La or Zr, and only 0.4 to 0.6 of the four highest measured constants, those of Nb₂O₅, SrTa₂O₆, LaLuO₃ and a bismuth borate.", "electronic_dielectric_constant": 3.84, "static_dielectric_constant": 13.8, "mean_born_charges_e": {"Ge": 3.65, "Hf": 5.16, "O": -2.25, "Ta": 5.6}}, "run_times": ["r²SCAN+rVV10 relaxation, perturbation theory with a field and Allen–Feldman sums in our DFT code (99 atoms): 740 s on 16 vCPUs (AMD EPYC)."]}